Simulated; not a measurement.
{"formula": "YAgOSe", "space_group": "P4/nmm", "property": "orbital make-up of the electronic states", "method": {"name": "r²SCAN, with Löwdin's projections of the states", "program": "our DFT code", "known_error": "In our tests on 61 crystals, our DFT code and VASP agreed within 0.05 eV on a centre and 1 point on a share nine times in ten, but another choice of orbitals often changes a share by 10 to 60% of itself, and typically moves a centre by 0.1 eV, or by 0.3 for an early metal's d and 0.7 for a metal's p."}, "notes": ["Our DFT code projects the states on free atoms' orbitals, made orthogonal by Löwdin's method, and our own script averages over energy, so counts and shares are approximate.", "A shell's centre is the mean energy of the middle 80% of its filled states, over all its element's atoms, and its marks are the means around their 10% and 90% points. Its count includes its share of the bonds, so a formally empty shell has one too.", "What a shell has below the lowest energy that is counted, as in the 2s bands of N, O and F, is left out, so its count can be short.", "Energies are from the valence-band top, and states are counted down to −12 eV. A shell may have gaps between its marks, so its centre is a mean and needn't be a level. Weight in a distant band can pull a mark far out, and the centre too.", "The shares of the highest filled and the lowest empty state are means over any states that are degenerate with them. Those within 0.3 eV can differ, since a flatter band nearby can outweigh that state.", "The d shell of Y is wide enough to take in part of the neighbours' states, so its weight in the filled states can be too high.", "These states are calculated without spin–orbit coupling, which would split Se 4p.", "The remaining notes are on the crystal's structure and ground state.", "r²SCAN puts Cu's and Ag's filled d levels too high, so such a compound's gap is typically 0.6 to 1.1 eV too narrow, and can close."], "caution": "Some of these results are doubtful; see the notes after them.", "structure": {"origin_choice": 2, "cell": {"a": 3.94, "c": 9.43}, "sites": [["Ag", "2a", 0.75, 0.25, 0], ["Y", "2c", 0.25, 0.25, 0.3845], ["O", "2b", 0.75, 0.25, 0.5], ["Se", "2c", 0.25, 0.25, 0.7909]], "relaxed_in": "r²SCAN", "starting_structure": "a calculated one from the Open Quantum Materials Database"}, "values": {"filled_shells": {"Ag 4d": {"electrons_per_atom": 9.8, "centre_eV": -3.81, "lower_mark_eV": -5.1, "upper_mark_eV": -2.0}, "Y 4d": {"electrons_per_atom": 1.3, "centre_eV": -3.6, "lower_mark_eV": -4.8, "upper_mark_eV": -1.4}, "O 2p": {"electrons_per_atom": 4.9, "centre_eV": -3.41, "lower_mark_eV": -4.6, "upper_mark_eV": -2.1}, "Se 4p": {"electrons_per_atom": 4.9, "centre_eV": -2.32, "lower_mark_eV": -4.9, "upper_mark_eV": -0.5}}, "shares_within_0.3_eV_of_the_valence_band_top_percent": {"Se 4p": 75, "Ag 4d": 14, "Y 4d": 5, "O 2p": 4, "the rest": 2}, "shares_within_0.3_eV_of_the_conduction_band_bottom_percent": {"Se 4p": 27, "Y 4d": 4, "O 2p": 2, "Ag 4d": 1, "the rest": 66}, "shares_of_the_highest_filled_state_percent": {"Se 4p": 76, "Ag 4d": 13, "O 2p": 7, "Y 4d": 3, "the rest": 1}, "shares_of_the_lowest_empty_state_percent": {"Se 4p": 23, "Y 4d": 3, "Ag 4d": 1, "the rest": 73}}, "ground_state": {"method": "r²SCAN", "program": "our DFT code", "energy_above_hull_meV_per_atom": 25, "magnetic_order": "none"}, "notes_on_the_results": {"notes": ["The rest of the states lies in shells that aren't named, such as most elements' outer s, or in no orbital, as between the atoms. At the conduction-band bottom it is so large that the named shells are a poor description. Most metals' empty p shells aren't projected on, so their neighbours' counts and shares take in part of that weight."]}, "run_times": {"this_property": ["Our DFT code, r²SCAN single point with density of states (8 atoms, 147 k-points, 1,176-point k-mesh for the density of states): 9 s on 16 vCPUs (AMD EPYC)."]}}